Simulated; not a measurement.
{"formula": "Ni5SnSe2", "space_group": "I4/mmm", "property": "phonon-limited electrical resistivity", "method": {"name": "An attempt at harmonic phonons and their coupling to the electrons by linear response in r²SCAN, without spin–orbit coupling, and then at the Boltzmann equation, whose result our own script scales to the converged plasma energy", "program": "dft", "known_error": "In our tests it gave 0.35 to 1.6 times the measured resistivities of 37 compounds, and typically 0.85 times."}, "notes": ["The second relaxation and the linear response have no dispersion forces."], "caution": "Some of these results are doubtful; see the notes after them.", "structure": {"cell": {"a": 3.664, "c": 18.136}, "sites": [["Ni", "2a", 0, 0, 0], ["Ni", "8g", 0, 0.5, 0.102], ["Sn", "2b", 0, 0, 0.5], ["Se", "4e", 0, 0, 0.1801]], "relaxed_in": "r²SCAN+rVV10", "starting_structure": "a calculated one from the Alexandria database"}, "values": {"resistivity_300K_microohm_cm": null}, "ground_state": {"method": "r²SCAN+rVV10", "program": "dft", "energy_above_hull_meV_per_atom": 0, "magnetic_order": "antiferromagnetic", "kind_of_order_is_decided_in_this_method": false}, "notes_on_the_results": {"notes": ["No value is given. The ground state has moments, which a run in PBEsol didn't keep, and this calculation is of the crystal without them.", "The run's numbers follow all the same. They may be far off.", "The DFT code relaxed the crystal again in r²SCAN, where its volume is 3.3% larger. Linear response gave its harmonic phonons and their coupling to the electrons, on a mesh that stands for a supercell 11 Å wide. The electrons' smearing of 0.4 eV, with which the phonons were calculated, can hide a weak charge-density wave. For the sums over the Fermi surface, the phonons and their coupling were interpolated onto a much denser mesh.", "By the Boltzmann equation, phonons give a perfect crystal 47.3 μΩ cm at 300 K, as the inverse of its mean conductivity. It is 32.9 in the plane of a and b, and 382 along c.", "Carriers, in r²SCAN: a plasma energy of 2.81 eV, 0.77 states per eV per atom at the Fermi level, and a root mean square speed of 0.25 × 10⁶ m/s. The plasma energy is a root mean square over directions. It is 3.37 in the plane of a and b, and 0.973 along c. The density of states is averaged over much less than 0.1 eV, and a mean over that range differs from it.", "Scattering: λ = 0.29, and λ_tr = 0.39 with each collision counted by how much it turns the current. Half of λ_tr comes from phonons under 15.9 meV. The lifetime, by Drude's formula, is 13.1 fs.", "In μΩ cm, the resistivity is 1207 λ_tr over the square of the plasma energy in eV, times 0.96 for how fully 300 K excites the phonons, and times 0.84 for the rest: the current favours the states that scatter least, and the bands change within kT of the Fermi level. With only the temperature and the phonons' excitation changed, as in Ziman's formula, it rises by 0.363% per K at 300 K, and falls to 7.33 μΩ cm at 77 K, where that formula errs high. Half of the resistivity at 77 K comes from phonons under 15.0 meV.", "The mean free path, weighted by the current, is 4.27 nm. A square wire 8 nm wide along a, the best of three directions at right angles, would have 41.0 μΩ cm, if its walls scatter every electron diffusely. Wires in other directions may differ: in our two tests on cubic metals, they gave up to 7% more in NiAl, and about twice as much in ReO₃.", "By Drude's formula, the resistivity is scaled from the plasma energy on the Fermi surface's mesh to the converged one. The mean free path isn't scaled, and its change with the mesh isn't given. With an eighth of the points on the mesh for the Fermi surface, the resistivity comes out 2% lower, and changes by up to 2% along single directions, and the wire's differs by 2%. The density of states on the mesh for the Fermi surface is 5% above the converged one, so λ is probably about as much too high. The figure that is given for the states at the Fermi level is the converged one, and not the mesh's. The phonons' own mesh wasn't refined. The phonons were calculated directly at none of the wavevectors that would double the primitive cell, so an instability there could be missed.", "The Fermi level lies on a narrow peak, where the density of states is 27% above its mean over about 0.2 eV either way. The smeared phonons don't feel that peak, and scattering would wash it out, so λ may be too high. Spin fluctuations are left out, and if they are strong here they would add to the resistivity.", "The remaining notes are on the crystal's structure and ground state.", "The magnetic order is undecided, since the lowest states are too close to rank with confidence. DFT often gives a metal weak moments that the real one lacks, so this one's may not be real."]}, "run_times": {"this_property": ["r²SCAN single point (8 atoms, 100 k-points): 6 s on 4 vCPUs (Intel Xeon).", "r²SCAN relaxation (8 atoms, 324 k-points, 6 steps): 25 s on 4 vCPUs (Intel Xeon).", "r²SCAN relaxation (8 atoms, 800 k-points, 5 steps): 11 s on 16 vCPUs (Intel Xeon).", "r²SCAN DFPT electron–phonon coupling with its ground state, Boltzmann resistivity and Eliashberg equations (8 atoms, 243 k-points, 9-point q-mesh, 4,608-point fine k- and q-mesh): 18 min on 60 vCPUs (Intel Xeon).", "Together these used 19 vCPU-hours."]}}